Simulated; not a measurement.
{"formula": "Ca6As2PBr3", "space_group": "C2/m", "property": "refractive index and optical absorption", "method": {"name": "r²SCAN+rVV10 by independent particles, moved to HSE06's gap, without excitons, local fields, phonons or spin–orbit coupling", "program": "dft", "known_error": "In our tests on 54 crystals with direct gaps over 1.2 eV, it missed the refractive index measured below the gap by 3% on average, while Abbe numbers were about a quarter too high, and absorption near the edge was often only half the measured."}, "notes": ["The onsets share the error of HSE06's gap. In our tests on 150 semiconductors to which it gave 1 to 4 eV, HSE06 missed the measured gap by 0.3 eV on average, and was up to about 1 eV too narrow in ionic ones.", "Coordinates of k are in the reciprocal axes of the conventional cell.", "The remaining notes are on the crystal's structure and ground state.", "The gap in r²SCAN+rVV10 is typically 20 to 30% too narrow, by our tests."], "caution": "Some of these results are doubtful; see the notes after them.", "values": {"refractive_index_at_long_wavelengths": 2.35, "electronic_permittivity": 5.52, "refractive_index_at_589_nm": 2.62, "refractive_index_at_589_nm_by_polarisation": {"perpendicular to the ab plane": 2.53, "along b": 2.67, "along a": 2.67}, "birefringence_at_long_wavelengths": 0.046, "birefringence_at_589_nm": 0.147, "abbe_number": null, "onset_of_direct_absorption_at_1_per_μm_eV": 2.4, "onset_above_band_gap_eV": 0.22, "onset_of_direct_absorption_at_10_per_μm_eV": 2.7, "direct_absorption_at_589_nm_per_μm": 0, "efficiency_of_an_ideal_solar_cell_0.5_μm_thick_by_direct_absorption_percent": 12.8}, "structure": {"cell": {"a": 7.383, "b": 12.788, "c": 7.391, "beta": 109.43}, "sites": [["Ca", "4i", 0.259, 0, 0.7918], ["Ca", "8j", 0.2336, 0.1641, 0.2085], ["As", "4g", 0, 0.3332, 0], ["P", "2a", 0, 0, 0], ["Br", "2d", 0, 0.5, 0.5], ["Br", "4h", 0, 0.1657, 0.5]], "relaxed_in": "r²SCAN+rVV10", "starting_structure": "a calculated one from the Alexandria database"}, "ground_state": {"method": "r²SCAN+rVV10", "program": "dft", "energy_above_hull_meV_per_atom": 7, "magnetic_order": "none"}, "notes_on_the_results": {"notes": ["Every transition is moved up by 0.34 eV, which makes the least direct gap 2.39 eV, as in HSE06. The band gap in HSE06 is 2.18 eV, and without phonons nothing is absorbed between the two.", "The transition across r²SCAN+rVV10's least direct gap, at a point near k = (0.09, 1, −0.06), is weak: its Kane energy 2|p|²/m is 0.27 eV, as a mean over polarisations. The first transition at that point whose mean Kane energy is 1 eV or more lies 1.50 eV higher.", "Some polarisation reaches 1 per μm at 2.39 eV, and at 2.64 eV all of them do, a spread of 0.25 eV. The first polarisation lies along a and the last perpendicular to the ab plane, 90° apart.", "Up to 9 eV, the mean ε₂, smoothed by 0.1 eV, has peaks of 7.4 at 4.3 eV, 6.2 at 6.7 eV and 4.5 at 8.1 eV.", "The mean index rises by 0.3825 from 656 to 486 nm, for an Abbe number of 4.3, which doesn't count, since the crystal absorbs at or near those wavelengths.", "Sunlight (AM1.5G) offers 10.9 mA/cm² above the band gap of 2.18 eV, of which a film 500 nm thick on a mirror, with no reflection at its front, absorbs 7.4 by direct transitions. With only the radiative loss of a perfect absorber with that gap, a film's efficiency would be 12.8%.", "Spin–orbit coupling, which is left out, narrows the band gap by 0.06 eV, and may move the onsets by as much."]}, "run_times": {"this_property": ["HSE06 single point with band energies (12 atoms, 3×3×3 k-mesh, bands at 7 k-points): 38 s on 16 vCPUs (Intel Xeon).", "r²SCAN+rVV10 single point with independent-particle optics (12 atoms, 60 k-points, 30-point k-mesh for the optics, 147 bands, k·p interpolation between the k-points): 3.2 min on 4 vCPUs (Intel Xeon).", "r²SCAN+rVV10 single point with independent-particle optics (12 atoms, 60 k-points, 1 k-point for the optics, 53 empty bands): 66 s on 4 vCPUs (Intel Xeon).", "Together these used 27 vCPU-minutes."]}}